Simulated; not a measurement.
{"material": "amorphous SiO₂/largely crystalline HfO₂ with an oxide layer of 75% W and 25% Ce", "family": "dipole layers between amorphous silica and largely crystalline hafnia", "design": {"dopant": "W", "codopant": "Ce", "share": 25}, "added_cations_1e14_per_cm2": {"Ce": 1.81, "W": 5.44}, "method": "Learned potentials made this structure. NEP89 quenched the two films, and PET-MAD relaxed them, and then, with every mass set to 25 u, melted the middle of the stack at 5000 K, held it at 3200 K for 4.5 ps, cooled it to 1400 K in 9 ps and then to 100 K, and relaxed it. r²SCAN at 500 eV (PAW, Γ point, dipole correction) then relaxed it for up to 12 steps, towards 0.12 eV/Å. Atoms tagged 0 stayed where the potentials put them, and those tagged 2 moved as one body. The undoped stacks' and crystalline oxides' values were calculated beforehand in the DFT code, with the same PAW files. A threshold shift is the vacuum step of a blank, which is the same stack with a layer of HfO₂, less this stack's.", "check_against_measurements": "This method missed its check: for six elements, differences between mean shifts were 0.32 V off, where 0.25 was allowed and predicting no change gives 0.44. That supports a large change's direction, and not its size. The other quantities are unchecked. No measured shift was compared for Ce. No measured shift was compared for W.", "limits": "There is no silicon channel, gate metal or fixed charge, and the layer was put at the interface by hand. The potentials have no explicit long-range electrostatics. PET-MAD's energies favour large dipoles more than r²SCAN's do, so it probably exaggerates differences between layers. The slab's free faces can set its gap. The melt's height is fixed by an assumed volume for each oxide, which the added thickness mostly repeats.", "note": "This is one small glass. Its step scatters from glass to glass by 0.6 to 1.2 V, depending on the layer, so only the mean of many is a prediction. A state's shares are as the DFT code divides it among the atoms, and another division would give other shares.", "zero_of_the_shifts": "The blank only adds HfO₂ to HfO₂, which should shift nothing, yet its vacuum step lies 0.26 ± 0.05 V from that of the stack with no layer, for an unknown cause. So the zero of these shifts is unsure by about that much, and those from the blank were mostly more negative than the measured ones.", "threshold_shift_of_all_cells_V": {"mean": -0.38, "standard_error": 0.066, "cells": 123, "mean_from_the_stack_with_no_layer": -0.108}, "r2SCAN": {"vacuum_step_hafnia_less_silica_eV": -0.802, "slab_gap_eV": 1.539, "highest_filled_state_shares": {"O": 0.96, "Si": 0.0, "Hf": 0.04, "Ce": 0.0, "W": 0.0}, "lowest_empty_state_shares": {"O": 0.04, "Si": 0.0, "Hf": 0.0, "Ce": 0.96, "W": 0.0}, "threshold_shift_V": -0.717, "largest_force_left_eV_per_angstrom": 0.039, "dopants": {"Ce": {"effective_coordination_number": 6.09, "oxygen_bond_angstrom": 2.289, "share_of_its_oxygens_on_Si": 0.0, "share_of_its_oxygens_on_Hf": 0.71}, "W": {"effective_coordination_number": 4.59, "oxygen_bond_angstrom": 1.835, "share_of_its_oxygens_on_Si": 0.15, "share_of_its_oxygens_on_Hf": 0.52}}, "Si_O_Si_bridges": 46, "oxygens_on_one_Si": 4, "O_O_bonds": 0}, "structure_from_the_learned_potentials": {"cell_angstrom": [10.5, 10.5, 31.0], "elements": "O Si O Si O O O Si O O Si Si O O Si Si O Si O Si O O O O O O Si O O Si Si O Si O O O O O O O O O Si O Si Si Si Si O O O O O O O O Si Si O O O O Si Si O O Si O O O O Si O O Hf O Hf O O O O O O O Hf Hf O Hf O O O O O O O O O O O Hf O Hf O O O Hf Hf O Hf O Hf O O O O Hf O O O O O Hf Hf Hf O Hf O Hf O O O O O Hf Hf O Hf Hf Hf O Hf O Hf O O O O O O O O O Ce O O W O W O W W O W O Ce W O O O O O O O O", "tags": "100110101110011100010110001110011100100000011001011110001000101100111110121121111111111222122111222222212111222122212121222111112221211222211122111111111111111111111111111111", "positions_angstrom": [[5.582, 1.116, 12.768], [8.084, 5.656, 6.872], [2.458, 1.23, 8.069], [0.717, 1.727, 12.294], [4.04, 6.092, 10.193], [4.621, 7.228, 5.778], [2.541, 3.093, 10.092], [8.967, 0.831, 7.457], [3.862, 7.261, 12.52], [5.613, 8.161, 10.725], [3.028, 3.415, 11.604], [7.81, 8.662, 7.074], [7.625, 8.585, 8.707], [8.25, 6.69, 10.789], [3.055, 6.343, 11.47], [6.552, 9.145, 9.831], [8.011, 5.58, 8.501], [2.859, 3.557, 6.04], [8.404, 7.239, 6.546], [7.966, 6.56, 12.376], [5.014, 1.647, 7.515], [8.5, 7.995, 12.904], [9.999, 2.811, 12.321], [6.356, 9.006, 6.442], [0.539, 3.223, 8.237], [4.599, 8.04, 8.241], [5.912, 2.318, 11.688], [9.189, 4.339, 10.45], [6.376, 6.566, 12.687], [5.016, 5.669, 6.192], [3.93, 6.607, 8.667], [7.387, 9.848, 11.038], [1.227, 7.397, 9.479], [2.626, 4.914, 12.054], [9.648, 1.973, 6.508], [4.716, 5.544, 7.77], [0.768, 0.866, 10.901], [10.43, 6.488, 9.225], [6.643, 5.344, 6.108], [5.637, 10.237, 9.031], [2.336, 6.854, 8.425], [2.965, 3.714, 7.651], [6.07, 1.26, 8.662], [7.341, 3.016, 12.04], [5.371, 7.782, 12.293], [10.417, 3.417, 6.718], [4.815, 8.59, 6.712], [8.578, 9.402, 12.061], [9.85, 0.458, 8.751], [9.817, 9.292, 11.052], [3.7, 10.422, 14.494], [2.164, 2.404, 12.502], [1.741, 7.14, 10.995], [3.967, 4.629, 5.445], [7.546, 1.38, 8.015], [0.984, 8.976, 9.317], [5.218, 10.495, 13.888], [3.644, 0.997, 6.927], [3.87, 9.921, 6.496], [9.304, 4.615, 6.488], [4.62, 3.287, 11.829], [1.226, 3.705, 5.736], [9.038, 5.785, 9.713], [8.777, 3.782, 11.92], [8.76, 9.914, 6.669], [3.258, 1.998, 5.68], [0.106, 10.184, 9.966], [5.606, 9.048, 13.275], [5.988, 2.015, 10.091], [2.348, 2.726, 15.492], [0.566, 0.875, 13.674], [2.073, 2.758, 8.603], [8.345, 5.348, 21.372], [3.297, 9.156, 23.734], [9.767, 1.563, 18.159], [10.078, 7.734, 20.074], [1.545, 8.042, 24.019], [1.642, 7.796, 21.802], [1.411, 0.08, 21.343], [8.702, 1.911, 19.871], [9.996, 10.269, 19.419], [8.727, 0.045, 21.778], [5.062, 1.922, 21.975], [3.487, 7.776, 19.689], [3.171, 1.276, 21.451], [3.287, 6.572, 21.395], [7.869, 0.411, 17.658], [10.295, 0.129, 25.122], [8.544, 4.227, 25.548], [5.043, 4.226, 25.555], [5.073, 7.883, 21.765], [8.547, 1.421, 25.497], [1.547, 9.481, 25.546], [1.814, 4.586, 18.022], [6.543, 5.307, 19.446], [10.23, 4.583, 20.058], [10.294, 9.157, 23.732], [8.544, 9.479, 25.548], [5.044, 6.669, 25.498], [3.296, 5.376, 25.124], [10.292, 1.379, 23.537], [3.297, 0.126, 25.124], [1.542, 6.671, 25.491], [1.521, 2.613, 21.847], [1.541, 1.422, 25.494], [10.269, 1.333, 21.295], [10.251, 6.28, 21.407], [6.968, 7.764, 19.723], [6.795, 0.127, 25.124], [3.297, 3.907, 23.733], [8.543, 2.791, 24.022], [8.583, 2.709, 21.994], [6.791, 3.908, 23.734], [3.297, 1.38, 23.542], [5.045, 9.478, 25.551], [1.622, 3.905, 19.989], [6.79, 6.63, 23.542], [0.079, 3.099, 17.008], [6.792, 9.158, 23.732], [3.363, 7.985, 16.203], [10.294, 6.629, 23.538], [8.544, 8.042, 24.022], [6.793, 5.376, 25.126], [8.301, 4.005, 19.736], [7.537, 8.026, 17.119], [8.524, 9.117, 20.395], [1.616, 5.321, 21.484], [5.146, 9.003, 19.735], [1.548, 4.229, 25.548], [3.296, 6.63, 23.54], [5.048, 1.42, 25.5], [6.883, 5.493, 16.224], [8.546, 6.668, 25.492], [3.032, 6.406, 17.763], [6.703, 6.487, 21.392], [10.296, 3.905, 23.733], [5.045, 8.04, 24.023], [1.546, 2.791, 24.02], [10.296, 5.377, 25.121], [3.512, 2.806, 20.07], [7.029, 1.429, 21.44], [6.651, 10.243, 20.358], [5.044, 2.79, 24.024], [6.793, 1.382, 23.54], [5.139, 6.756, 17.865], [10.342, 0.508, 16.487], [8.4, 7.811, 21.951], [8.719, 0.06, 13.137], [8.462, 9.582, 15.428], [8.772, 1.97, 14.984], [8.568, 5.553, 18.154], [5.561, 9.513, 17.754], [8.811, 4.154, 16.117], [6.097, 0.195, 15.275], [1.048, 9.22, 15.056], [1.572, 4.098, 16.152], [0.729, 2.114, 19.471], [2.603, 9.518, 15.788], [6.4, 2.973, 20.142], [9.642, 0.457, 14.823], [7.004, 9.81, 16.647], [2.342, 10.258, 17.36], [6.92, 6.4, 17.747], [4.866, 4.0, 18.006], [1.496, 9.047, 19.638], [4.909, 4.028, 19.717], [0.171, 4.772, 15.155], [3.781, 10.352, 20.196], [8.241, 3.05, 17.78], [3.371, 5.325, 19.667], [5.046, 5.205, 21.442], [1.492, 7.541, 18.138], [8.603, 5.133, 12.893], [2.79, 5.456, 15.963]]}, "structure_after_r2SCAN": {"cell_angstrom": [10.5, 10.5, 31.0], "elements": "O Si O Si O O O Si O O Si Si O O Si Si O Si O Si O O O O O O Si O O Si Si O Si O O O O O O O O O Si O Si Si Si Si O O O O O O O O Si Si O O O O Si Si O O Si O O O O Si O O Hf O Hf O O O O O O O Hf Hf O Hf O O O O O O O O O O O Hf O Hf O O O Hf Hf O Hf O Hf O O O O Hf O O O O O Hf Hf Hf O Hf O Hf O O O O O Hf Hf O Hf Hf Hf O Hf O Hf O O O O O O O O O Ce O O W O W O W W O W O Ce W O O O O O O O O", "tags": "100110101110011100010110001110011100100000011001011110001000101100111110121121111111111222122111222222212111222122212121222111112221211222211122111111111111111111111111111111", "positions_angstrom": [[5.686, 1.193, 12.696], [8.084, 5.656, 6.872], [2.458, 1.23, 8.069], [0.817, 1.758, 12.17], [4.054, 6.112, 10.194], [4.621, 7.228, 5.778], [2.571, 3.154, 10.069], [8.967, 0.831, 7.457], [3.912, 7.293, 12.522], [5.649, 8.165, 10.73], [3.095, 3.467, 11.577], [7.81, 8.662, 7.074], [7.625, 8.585, 8.707], [8.272, 6.732, 10.787], [3.087, 6.379, 11.483], [6.562, 9.152, 9.826], [8.011, 5.58, 8.501], [2.859, 3.557, 6.04], [8.404, 7.239, 6.546], [8.031, 6.634, 12.383], [5.014, 1.647, 7.515], [8.549, 8.093, 12.885], [10.1, 2.853, 12.249], [6.356, 9.006, 6.442], [0.539, 3.223, 8.237], [4.599, 8.04, 8.241], [5.984, 2.404, 11.643], [9.239, 4.377, 10.428], [6.448, 6.627, 12.72], [5.016, 5.669, 6.192], [3.93, 6.607, 8.667], [7.419, 9.88, 10.99], [1.231, 7.396, 9.484], [2.666, 4.944, 12.069], [9.648, 1.973, 6.508], [4.716, 5.544, 7.77], [0.88, 0.938, 10.76], [10.43, 6.488, 9.225], [6.643, 5.344, 6.108], [5.637, 10.237, 9.031], [2.336, 6.854, 8.425], [2.965, 3.714, 7.651], [6.07, 1.26, 8.662], [7.411, 3.107, 11.992], [5.421, 7.824, 12.311], [10.417, 3.417, 6.718], [4.815, 8.59, 6.712], [8.595, 9.506, 12.043], [9.85, 0.458, 8.751], [9.883, 9.41, 11.099], [3.854, 10.614, 14.444], [2.257, 2.408, 12.445], [1.763, 7.157, 10.996], [3.967, 4.629, 5.445], [7.546, 1.38, 8.015], [0.984, 8.976, 9.317], [5.368, 10.601, 13.842], [3.644, 0.997, 6.927], [3.87, 9.921, 6.496], [9.304, 4.615, 6.488], [4.69, 3.37, 11.774], [1.226, 3.705, 5.736], [9.037, 5.813, 9.708], [8.859, 3.839, 11.905], [8.76, 9.914, 6.669], [3.258, 1.998, 5.68], [0.15, 10.217, 9.943], [5.666, 9.125, 13.241], [6.026, 2.058, 10.06], [2.855, 3.05, 15.153], [0.634, 0.786, 13.466], [2.073, 2.758, 8.603], [8.898, 5.57, 21.207], [3.831, 9.381, 23.548], [10.271, 1.754, 17.949], [10.604, 7.972, 19.912], [2.078, 8.267, 23.833], [2.156, 8.001, 21.627], [1.907, 0.321, 21.118], [9.231, 2.126, 19.676], [10.458, 10.461, 19.134], [9.276, 0.272, 21.577], [5.588, 2.192, 21.783], [3.994, 7.979, 19.526], [3.686, 1.513, 21.282], [3.793, 6.78, 21.216], [8.19, 0.722, 17.479], [10.829, 0.354, 24.936], [9.078, 4.451, 25.362], [5.577, 4.451, 25.37], [5.604, 8.091, 21.601], [9.08, 1.645, 25.311], [2.081, 9.705, 25.36], [2.39, 4.717, 17.797], [7.082, 5.52, 19.298], [10.771, 4.837, 19.844], [10.828, 9.381, 23.547], [9.077, 9.703, 25.362], [5.578, 6.894, 25.312], [3.83, 5.601, 24.938], [10.826, 1.604, 23.351], [3.831, 0.35, 24.939], [2.076, 6.895, 25.305], [2.043, 2.847, 21.643], [2.075, 1.647, 25.308], [10.789, 1.581, 21.108], [10.8, 6.511, 21.23], [7.479, 7.963, 19.568], [7.329, 0.352, 24.938], [3.831, 4.131, 23.547], [9.077, 3.016, 23.836], [9.112, 2.945, 21.791], [7.325, 4.132, 23.549], [3.83, 1.604, 23.356], [5.579, 9.702, 25.365], [2.139, 4.11, 19.768], [7.323, 6.855, 23.356], [0.59, 3.306, 16.746], [7.326, 9.383, 23.546], [3.95, 8.246, 16.206], [10.828, 6.853, 23.352], [9.077, 8.267, 23.836], [7.327, 5.6, 24.94], [8.849, 4.23, 19.572], [7.996, 8.34, 17.072], [9.04, 9.347, 20.203], [2.152, 5.527, 21.286], [5.636, 9.208, 19.693], [2.081, 4.453, 25.362], [3.83, 6.854, 23.354], [5.582, 1.645, 25.314], [7.445, 5.829, 16.063], [9.08, 6.892, 25.306], [3.553, 6.592, 17.602], [7.254, 6.687, 21.233], [10.83, 4.129, 23.547], [5.579, 8.264, 23.837], [2.08, 3.015, 23.835], [10.83, 5.601, 24.935], [4.032, 2.993, 19.859], [7.554, 1.653, 21.254], [7.175, 10.458, 20.219], [5.578, 3.014, 23.839], [7.327, 1.606, 23.354], [5.656, 6.928, 17.719], [10.62, 0.744, 16.154], [8.922, 8.042, 21.765], [8.656, 0.26, 13.028], [8.703, 9.801, 15.286], [8.918, 2.335, 14.808], [9.099, 5.811, 17.998], [5.917, 9.735, 17.711], [9.301, 4.454, 15.979], [6.297, 0.323, 15.183], [1.486, 9.026, 15.092], [2.06, 4.356, 15.91], [1.228, 2.336, 19.249], [2.929, 9.627, 15.788], [6.945, 3.184, 19.954], [9.674, 0.758, 14.625], [7.298, 10.05, 16.57], [2.56, 10.433, 17.34], [7.438, 6.667, 17.643], [5.421, 4.189, 17.852], [1.98, 9.258, 19.441], [5.435, 4.22, 19.565], [0.633, 5.067, 14.963], [4.3, 10.564, 20.096], [8.781, 3.299, 17.626], [3.908, 5.514, 19.489], [5.573, 5.406, 21.264], [1.985, 7.645, 18.012], [8.716, 5.204, 12.878], [3.252, 5.739, 15.758]]}, "run_times": ["melt and quench of 2 cells with the learned potential PET-MAD, 64 runs (174 atoms): 2,205 to 5,605 s each on 4 vCPUs (AMD EPYC, Intel Xeon).", "r²SCAN relaxation, 128 runs (174 atoms): 479 to 16,549 s each on 16 vCPUs (AMD EPYC, Intel Xeon).", "HSE06 single point, 4 runs (174 atoms): 662 to 1,140 s each on 16 vCPUs (AMD EPYC, Intel Xeon)."]}